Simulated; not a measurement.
{"formula": "Ba11Sb10", "space_group": "Immm", "property": "electric field gradients and quadrupole couplings", "method": {"name": "r²SCAN+rVV10", "program": "dft", "known_error": "These runs use's own PAW data, which differ from the ground state's."}, "notes": ["The gradients are for atoms at rest. Vzz is the tensor's principal value of largest size. A coupling is the size of eQVzz/h, for the isotope's tabulated quadrupole moment Q (Stone, IAEA, INDC(NDS)-0833, 2021). A site's number counts its element's sites in the structure's order.", "Spin–orbit coupling is left out, which can move the gradients at and beside Sb. In our tests it moved some heavy elements' by next to nothing, and Bi's in Bi₂Se₃ by over half."], "caution": "Some of these results are doubtful; see the notes after them.", "structure": {"cell": {"a": 12.705, "b": 13.221, "c": 19.621}, "sites": [["Ba", "4i", 0, 0, 0.3513], ["Ba", "8l", 0, 0.2523, 0.1863], ["Ba", "8l", 0, 0.3225, 0.3892], ["Ba", "8m", 0.2499, 0, 0.196], ["Ba", "8m", 0.3269, 0, 0.4009], ["Ba", "8n", 0.1745, 0.1642, 0], ["Sb", "4e", 0.3861, 0, 0], ["Sb", "4g", 0, 0.348, 0], ["Sb", "4i", 0, 0, 0.1142], ["Sb", "4j", 0.5, 0, 0.2557], ["Sb", "8n", 0.3908, 0.3696, 0], ["Sb", "16o", 0.2142, 0.2111, 0.3152]], "relaxed_in": "r²SCAN+rVV10", "starting_structure": "a measured one from the Crystallography Open Database"}, "values": {"sites": {"Ba1": {"Vzz_1e21_V_per_m2": 2.11, "asymmetry": 0.1, "isotope": "137Ba", "quadrupole_coupling_size_MHz": 12.1, "highest_NQR_line_MHz": 6.03}, "Ba2": {"Vzz_1e21_V_per_m2": -6.12, "asymmetry": 0.96, "isotope": "137Ba", "quadrupole_coupling_size_MHz": 34.9, "highest_NQR_line_MHz": 19.9}, "Ba3": {"Vzz_1e21_V_per_m2": 2.72, "asymmetry": 0.12, "isotope": "137Ba", "quadrupole_coupling_size_MHz": 15.5, "highest_NQR_line_MHz": 7.78}, "Ba4": {"Vzz_1e21_V_per_m2": -10.9, "asymmetry": 0.7, "isotope": "137Ba", "quadrupole_coupling_size_MHz": 62.2, "highest_NQR_line_MHz": 33.5}, "Ba5": {"Vzz_1e21_V_per_m2": 6.58, "asymmetry": 0.48, "isotope": "137Ba", "quadrupole_coupling_size_MHz": 37.5, "highest_NQR_line_MHz": 19.5}, "Ba6": {"Vzz_1e21_V_per_m2": -9.08, "asymmetry": 0.45, "isotope": "137Ba", "quadrupole_coupling_size_MHz": 51.8, "highest_NQR_line_MHz": 26.8}, "Sb1": {"Vzz_1e21_V_per_m2": 44.5, "asymmetry": 0.35, "Vzz_axis": "along a (towards a neighbouring Sb)", "isotope": "121Sb", "quadrupole_coupling_size_MHz": 585, "highest_NQR_line_MHz": 171}, "Sb2": {"Vzz_1e21_V_per_m2": -8.21, "asymmetry": 0.96, "Vzz_axis": "along b", "isotope": "121Sb", "quadrupole_coupling_size_MHz": 108, "highest_NQR_line_MHz": 28.7}, "Sb3": {"Vzz_1e21_V_per_m2": 6.76, "asymmetry": 0.58, "Vzz_axis": "along c", "isotope": "121Sb", "quadrupole_coupling_size_MHz": 88.8, "highest_NQR_line_MHz": 25.2}, "Sb4": {"Vzz_1e21_V_per_m2": 7.46, "asymmetry": 0.31, "Vzz_axis": "along c", "isotope": "121Sb", "quadrupole_coupling_size_MHz": 98.0, "highest_NQR_line_MHz": 28.9}, "Sb5": {"Vzz_1e21_V_per_m2": -29.8, "asymmetry": 0.9, "Vzz_axis": "along c", "isotope": "121Sb", "quadrupole_coupling_size_MHz": 391, "highest_NQR_line_MHz": 105}, "Sb6": {"Vzz_1e21_V_per_m2": 36.9, "asymmetry": 0.59, "Vzz_axis": "towards a neighbouring Sb", "isotope": "121Sb", "quadrupole_coupling_size_MHz": 484, "highest_NQR_line_MHz": 137}}}, "ground_state": {"method": "r²SCAN+rVV10", "program": "dft", "energy_above_hull_meV_per_atom": 0, "magnetic_order": "none"}, "notes_on_the_results": {"notes": ["By Löwdin's projections in the DFT code, Sb1's p orbital along the axis of Vzz holds 0.93 electrons, and the two across it 1.40 each on average; Sb5's p orbital along the axis of Vzz holds 1.39 electrons, and the two across it 1.08 each on average; Sb6's p orbital along the axis of Vzz holds 0.97 electrons, and the two across it 1.38 each on average. These counts move charge from anions to cations, so they compare only between sites with like neighbours, and to about 0.03 electron. In our tests such counts followed large changes of a gradient, but not always those of about 10%.", "At Ba1, Ba2, Ba3, Ba4, Ba5 and Ba6, a coarser mesh of k-points may change the gradient by up to a quarter, or by 0.04 × 10²¹ V/m² where it is small.", "Where the asymmetry is near 1, Vzz's sign and axis say little.", "The remaining notes are on the crystal's structure and ground state.", "The ground state's bands, in r²SCAN+rVV10, touch or overlap only slightly, and that functional can close a real gap."]}, "run_times": {"this_property": ["r²SCAN+rVV10 single point with electric field gradients (42 atoms, 72 k-points): 50 s on 16 vCPUs (Intel Xeon).", "r²SCAN+rVV10 single point with electric field gradients on a coarser k-mesh as a check (42 atoms, 48 k-points): 36 s on 16 vCPUs (Intel Xeon).", "r²SCAN+rVV10 single point (42 atoms, 3×3×3 k-mesh): 65 s on 16 vCPUs (AMD EPYC).", "Together these used 40 vCPU-minutes."]}}